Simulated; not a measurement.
{"formula": "RhPtP", "space_group": "Pcca", "property": "orbital make-up of the electronic states", "method": {"name": "r²SCAN, with Löwdin's projections of the states", "program": "our DFT code", "known_error": "In our tests on 61 crystals, our DFT code and VASP agreed within 0.05 eV on a centre and 1 point on a share nine times in ten, but another choice of orbitals often changes a share by 10 to 60% of itself, and typically moves a centre by 0.1 eV, or by 0.3 for an early metal's d and 0.7 for a metal's p."}, "notes": ["Our DFT code projects the states on free atoms' orbitals, made orthogonal by Löwdin's method, and our own script averages over energy, so counts and shares are approximate.", "A shell's centre is the mean energy of the middle 80% of its filled states, over all its element's atoms, and its marks are the means around their 10% and 90% points. Its count includes its share of the bonds, so a formally empty shell has one too.", "Energies are from the Fermi level, and states are counted down to −12 eV, or −17 for P 3p. A shell may have gaps between its marks, so its centre is a mean and needn't be a level. Weight in a distant band can pull a mark far out, and the centre too.", "Densities of states are of both spins, and are converged to about 5%, except beside narrow peaks and in dips. Those at the Fermi level are averaged over about 0.1 eV, so beside a steep edge they take in its tail.", "The rest of the states lies in shells that aren't named, such as most elements' outer s, or in no orbital, as between the atoms. Most metals' empty p shells aren't projected on, so their neighbours' counts and shares take in part of that weight.", "These states are calculated without spin–orbit coupling, which would split Pt 5d."], "values": {"filled_shells": {"Rh 4d": {"electrons_per_atom": 8.2, "centre_eV": -3.72, "lower_mark_eV": -6.7, "upper_mark_eV": -1.7}, "Pt 5d": {"electrons_per_atom": 8.8, "centre_eV": -4.46, "lower_mark_eV": -7.2, "upper_mark_eV": -2.1}, "P 3p": {"electrons_per_atom": 3.4, "centre_eV": -6.62, "lower_mark_eV": -8.3, "upper_mark_eV": -2.5}}, "states_at_the_fermi_level_per_eV_per_atom": 0.39, "mean_states_per_eV_per_atom_in_ranges_from_the_fermi_level": {"−1.5 to 0 eV": 0.3, "−0.3 to 0 eV": 0.34, "0 to 0.3 eV": 0.43, "0 to 1.5 eV": 0.59}, "shares_at_the_fermi_level_percent": {"Rh 4d": 41, "Pt 5d": 25, "P 3p": 21, "the rest": 13}, "states_at_the_fermi_level_per_eV_per_atom_of_its_element": {"Rh 4d": 0.47, "Pt 5d": 0.29, "P 3p": 0.25}}, "structure": {"cell": {"a": 5.725, "b": 5.54, "c": 5.554}, "sites": [["Rh", "4d", 0.25, 0, 0.0016], ["Pt", "4e", 0.25, 0.5, 0.4765], ["P", "4c", 0, 0.2298, 0.25]], "relaxed_in": "r²SCAN", "starting_structure": "a calculated one from the Alexandria database"}, "ground_state": {"method": "r²SCAN", "program": "our DFT code", "energy_above_hull_meV_per_atom": 72, "magnetic_order": "none"}, "notes_on_the_results": {"notes": ["Within 1.5 eV of the Fermi level the density of states, per eV and atom and averaged over about 0.1 eV, is highest (0.84) at +0.45 eV. Within 1.5 eV of the Fermi level it is lowest (0.21) at −0.55 eV."]}, "run_times": {"this_property": ["Our DFT code, r²SCAN single point with density of states (12 atoms, 294 k-points, 12×12×12 k-mesh for the density of states): 68 s on 16 vCPUs (Intel Xeon)."]}}